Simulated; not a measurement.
{"series": "Gases splitting across Si–C in amorphous silicon oxycarbide with 9% C and no H", "what_changes": "the gas", "about": "These values are gathered from the members' own records, and the series may have further members that aren't given here. A pair of members is compared in the methods that have both. The methods disagree on it if two put it in opposite orders, each by more than any stated margin, and it's otherwise too close to tell if one is within that margin. Signs are counted likewise. A percentage is null where the mean size is within the margin. Agreement between methods doesn't show that they're right.", "quantities": [{"quantity": "the lowest top over the free gas, in eV", "methods_and_checks": ["Plane-wave PAW DFT in VASP 6.6.1, at Γ, in periodic amorphous cells with no surface, which a learned potential quenched or annealed and DFT relaxed. The learned potential PET-MAD searched the bonds, and r²SCAN+rVV10 repeated a few. The other methods are single points at its structures. A molecule H–Y splits across a bond M–X, to give M–Y and X–H. It reacts, with no second one to help it, and energies have no zero-point term. A top is a path's highest saddle, and its barrier counts from the lowest minimum found before it, inside the film. A lowest value is among the few bonds that DFT repeated, and a typical one is a mean over about three near the potential's median. Energies over the free gas include the strain of making room in a cell of fixed volume, which a surface would spare, and which can outweigh the bonds' own energies in a dense film or for a large molecule. At a metal, Y usually ends among several cations, of which M is only one and needn't be the nearest, so a film's different bonds can give much the same products. In a silicate X may have no second Si, so that the reaction there cuts no bridge between two Si. These reactions missed our thin check against measurements: the lowest energies of reaction were about 1.1 eV (530%) too low, the measured ones lay between our lowest and typical ones, and one of three orders was wrong. In small molecules all four functionals put such tops about 0.2 eV (15%) under CCSD(T)'s, so their agreement doesn't bound the error. A typical value is also unsure by about 0.2 eV (11 to 27%), from the choice of bonds. In films with a metal, a harder search moved values by up to 0.4 eV (about half their size), and a large molecule's typical ones by far more."], "members": [{"member": "H₂", "r²SCAN+rVV10": 1.45, "r²SCAN": 1.55, "rev-vdW-DF2": 1.49, "PBE0-D3(BJ)": 1.44}, {"member": "NH₃", "r²SCAN+rVV10": 0.21, "r²SCAN": 0.45, "rev-vdW-DF2": 0.44, "PBE0-D3(BJ)": 0.19}, {"member": "H₂O", "r²SCAN+rVV10": 0.3, "r²SCAN": 0.52, "rev-vdW-DF2": 0.41, "PBE0-D3(BJ)": 0.4}, {"member": "CH₃OH", "r²SCAN+rVV10": 0.18, "r²SCAN": 0.6, "rev-vdW-DF2": 0.3, "PBE0-D3(BJ)": 0.3}, {"member": "HF", "r²SCAN+rVV10": 0.72, "r²SCAN": 0.88, "rev-vdW-DF2": 0.82, "PBE0-D3(BJ)": 0.9}, {"member": "H₂S", "r²SCAN+rVV10": 1.52, "r²SCAN": 1.88, "rev-vdW-DF2": 1.46, "PBE0-D3(BJ)": 1.49}, {"member": "HCl", "r²SCAN": 1.4, "rev-vdW-DF2": 1.19, "PBE0-D3(BJ)": 1.2}, {"member": "HBr", "note": "Of the 6 bonds studied, the molecule splits at another bond first at 1.", "r²SCAN+rVV10": 1.09, "r²SCAN": 1.43, "rev-vdW-DF2": 1.18, "PBE0-D3(BJ)": 1.12}]}, {"quantity": "the barrier at the bond with the lowest top, in eV", "methods_and_checks": ["Plane-wave PAW DFT in VASP 6.6.1, at Γ, in periodic amorphous cells with no surface, which a learned potential quenched or annealed and DFT relaxed. The learned potential PET-MAD searched the bonds, and r²SCAN+rVV10 repeated a few. The other methods are single points at its structures. A molecule H–Y splits across a bond M–X, to give M–Y and X–H. It reacts, with no second one to help it, and energies have no zero-point term. A top is a path's highest saddle, and its barrier counts from the lowest minimum found before it, inside the film. A lowest value is among the few bonds that DFT repeated, and a typical one is a mean over about three near the potential's median. Energies over the free gas include the strain of making room in a cell of fixed volume, which a surface would spare, and which can outweigh the bonds' own energies in a dense film or for a large molecule. At a metal, Y usually ends among several cations, of which M is only one and needn't be the nearest, so a film's different bonds can give much the same products. In a silicate X may have no second Si, so that the reaction there cuts no bridge between two Si. These reactions missed our thin check against measurements: the lowest energies of reaction were about 1.1 eV (530%) too low, the measured ones lay between our lowest and typical ones, and one of three orders was wrong. In small molecules all four functionals put such tops about 0.2 eV (15%) under CCSD(T)'s, so their agreement doesn't bound the error. A typical value is also unsure by about 0.2 eV (11 to 27%), from the choice of bonds. In films with a metal, a harder search moved values by up to 0.4 eV (about half their size), and a large molecule's typical ones by far more."], "members": [{"member": "H₂", "r²SCAN+rVV10": 1.56, "r²SCAN": 1.58, "rev-vdW-DF2": 1.62, "PBE0-D3(BJ)": 1.57}, {"member": "NH₃", "r²SCAN+rVV10": 0.97, "r²SCAN": 0.96, "PBE0-D3(BJ)": 0.93}, {"member": "H₂O", "r²SCAN+rVV10": 0.74, "r²SCAN": 0.77, "rev-vdW-DF2": 0.8, "PBE0-D3(BJ)": 0.76}, {"member": "CH₃OH", "r²SCAN+rVV10": 0.73, "r²SCAN": 0.81, "rev-vdW-DF2": 0.81, "PBE0-D3(BJ)": 0.81}, {"member": "HF", "r²SCAN+rVV10": 1.29, "r²SCAN": 1.29, "rev-vdW-DF2": 1.31, "PBE0-D3(BJ)": 1.36}, {"member": "H₂S", "r²SCAN+rVV10": 1.98, "r²SCAN": 2.04, "rev-vdW-DF2": 1.91, "PBE0-D3(BJ)": 1.98}, {"member": "HCl", "r²SCAN+rVV10": 1.45, "r²SCAN": 1.47, "rev-vdW-DF2": 1.46, "PBE0-D3(BJ)": 1.5}, {"member": "HBr", "note": "Of the 6 bonds studied, the molecule splits at another bond first at 1.", "r²SCAN+rVV10": 1.36, "r²SCAN": 1.38, "rev-vdW-DF2": 1.38, "PBE0-D3(BJ)": 1.39}]}, {"quantity": "the lowest energy of reaction, in eV", "methods_and_checks": ["Plane-wave PAW DFT in VASP 6.6.1, at Γ, in periodic amorphous cells with no surface, which a learned potential quenched or annealed and DFT relaxed. The learned potential PET-MAD searched the bonds, and r²SCAN+rVV10 repeated a few. The other methods are single points at its structures. A molecule H–Y splits across a bond M–X, to give M–Y and X–H. It reacts, with no second one to help it, and energies have no zero-point term. A top is a path's highest saddle, and its barrier counts from the lowest minimum found before it, inside the film. A lowest value is among the few bonds that DFT repeated, and a typical one is a mean over about three near the potential's median. Energies over the free gas include the strain of making room in a cell of fixed volume, which a surface would spare, and which can outweigh the bonds' own energies in a dense film or for a large molecule. At a metal, Y usually ends among several cations, of which M is only one and needn't be the nearest, so a film's different bonds can give much the same products. In a silicate X may have no second Si, so that the reaction there cuts no bridge between two Si. These reactions missed our thin check against measurements: the lowest energies of reaction were about 1.1 eV (530%) too low, the measured ones lay between our lowest and typical ones, and one of three orders was wrong. In small molecules all four functionals put such tops about 0.2 eV (15%) under CCSD(T)'s, so their agreement doesn't bound the error. A typical value is also unsure by about 0.2 eV (11 to 27%), from the choice of bonds. In films with a metal, a harder search moved values by up to 0.4 eV (about half their size), and a large molecule's typical ones by far more."], "members": [{"member": "H₂", "r²SCAN+rVV10": -1.3, "r²SCAN": -1.23, "rev-vdW-DF2": -1.04, "PBE0-D3(BJ)": -1.39}, {"member": "NH₃", "r²SCAN+rVV10": -2.02, "r²SCAN": -1.82, "rev-vdW-DF2": -1.63, "PBE0-D3(BJ)": -2.03}, {"member": "H₂O", "r²SCAN+rVV10": -2.11, "r²SCAN": -1.92, "rev-vdW-DF2": -1.7, "PBE0-D3(BJ)": -2.01}, {"member": "CH₃OH", "r²SCAN+rVV10": -2.76, "r²SCAN": -2.51, "rev-vdW-DF2": -2.51, "PBE0-D3(BJ)": -2.67}, {"member": "HF", "r²SCAN+rVV10": -2.62, "r²SCAN": -2.48, "rev-vdW-DF2": -2.15, "PBE0-D3(BJ)": -2.43}, {"member": "H₂S", "r²SCAN+rVV10": -2.01, "r²SCAN": -1.79, "rev-vdW-DF2": -1.83, "PBE0-D3(BJ)": -2.04}, {"member": "HCl", "r²SCAN+rVV10": -1.84, "r²SCAN": -1.6, "rev-vdW-DF2": -1.69, "PBE0-D3(BJ)": -1.75}, {"member": "HBr", "r²SCAN+rVV10": -2.32, "r²SCAN": -2.11, "rev-vdW-DF2": -2.11, "PBE0-D3(BJ)": -2.35}], "agreement": {"margin": 0.1, "all methods": {"on_each_member's_sign": {"agree": 8, "disagree": 0}, "on_each_pair's_order": {"agree": 21, "disagree": 1, "too_close_to_tell": 6}}, "r²SCAN against r²SCAN+rVV10": {"on_each_member's_sign": {"agree": 8, "disagree": 0}, "on_each_pair's_order": {"agree": 24, "disagree": 0, "too_close_to_tell": 4}, "mean_difference": 0.19, "mean_absolute_difference_as_percent_of_the_mean_size": 9.0, "mean_absolute_difference_in_changes_between_members_as_percent_of_their_mean_size": 12.3}, "rev-vdW-DF2 against r²SCAN+rVV10": {"on_each_member's_sign": {"agree": 8, "disagree": 0}, "on_each_pair's_order": {"agree": 22, "disagree": 0, "too_close_to_tell": 6}, "mean_difference": 0.29, "mean_absolute_difference_as_percent_of_the_mean_size": 13.7, "mean_absolute_difference_in_changes_between_members_as_percent_of_their_mean_size": 26.0}, "PBE0-D3(BJ) against r²SCAN+rVV10": {"on_each_member's_sign": {"agree": 8, "disagree": 0}, "on_each_pair's_order": {"agree": 24, "disagree": 0, "too_close_to_tell": 4}, "mean_difference": 0.0387, "mean_absolute_difference_as_percent_of_the_mean_size": 3.7, "mean_absolute_difference_in_changes_between_members_as_percent_of_their_mean_size": 20.3}}}, {"quantity": "a typical top over the free gas, in eV", "methods_and_checks": ["Plane-wave PAW DFT in VASP 6.6.1, at Γ, in periodic amorphous cells with no surface, which a learned potential quenched or annealed and DFT relaxed. The learned potential PET-MAD searched the bonds, and r²SCAN+rVV10 repeated a few. The other methods are single points at its structures. A molecule H–Y splits across a bond M–X, to give M–Y and X–H. It reacts, with no second one to help it, and energies have no zero-point term. A top is a path's highest saddle, and its barrier counts from the lowest minimum found before it, inside the film. A lowest value is among the few bonds that DFT repeated, and a typical one is a mean over about three near the potential's median. Energies over the free gas include the strain of making room in a cell of fixed volume, which a surface would spare, and which can outweigh the bonds' own energies in a dense film or for a large molecule. At a metal, Y usually ends among several cations, of which M is only one and needn't be the nearest, so a film's different bonds can give much the same products. In a silicate X may have no second Si, so that the reaction there cuts no bridge between two Si. These reactions missed our thin check against measurements: the lowest energies of reaction were about 1.1 eV (530%) too low, the measured ones lay between our lowest and typical ones, and one of three orders was wrong. In small molecules all four functionals put such tops about 0.2 eV (15%) under CCSD(T)'s, so their agreement doesn't bound the error. A typical value is also unsure by about 0.2 eV (11 to 27%), from the choice of bonds. In films with a metal, a harder search moved values by up to 0.4 eV (about half their size), and a large molecule's typical ones by far more."], "members": [{"member": "H₂", "note": "It's over 3 bonds.", "r²SCAN+rVV10": 3.07, "r²SCAN": 3.17, "rev-vdW-DF2": 3.11, "PBE0-D3(BJ)": 3.04}, {"member": "NH₃", "note": "It's over 3 bonds.", "r²SCAN+rVV10": 3.22, "r²SCAN": 3.5, "rev-vdW-DF2": 3.3, "PBE0-D3(BJ)": 3.18}, {"member": "H₂O", "note": "It's over 3 bonds.", "r²SCAN+rVV10": 2.34, "r²SCAN": 2.58, "rev-vdW-DF2": 2.42, "PBE0-D3(BJ)": 2.51}, {"member": "CH₃OH", "note": "It's over 3 bonds.", "r²SCAN+rVV10": 2.72, "r²SCAN": 3.14, "rev-vdW-DF2": 2.82, "PBE0-D3(BJ)": 2.77}, {"member": "HF", "note": "It's over 3 bonds.", "r²SCAN+rVV10": 1.95, "r²SCAN": 2.12, "rev-vdW-DF2": 2.07, "PBE0-D3(BJ)": 2.18}, {"member": "H₂S", "note": "It's over 3 bonds. The potential found a path of this reaction's own at only 15 of 24 random bonds.", "r²SCAN+rVV10": 2.69, "r²SCAN": 3.04, "rev-vdW-DF2": 2.66, "PBE0-D3(BJ)": 2.66}, {"member": "HCl", "note": "It's over 3 bonds.", "r²SCAN+rVV10": 3.24, "r²SCAN": 3.55, "rev-vdW-DF2": 3.28, "PBE0-D3(BJ)": 3.3}, {"member": "HBr", "note": "It's over 2 bonds. Of the 3 typical bonds studied, the molecule splits at another bond first at 1. A doubt at one of them: The path's stretches weren't all joined by saddles' own descents, so it may have a further hump. ", "r²SCAN+rVV10": 2.74, "r²SCAN": 3.08, "rev-vdW-DF2": 2.78, "PBE0-D3(BJ)": 2.78}], "agreement": {"margin": 0.1, "all methods": {"on_each_member's_sign": {"agree": 8, "disagree": 0}, "on_each_pair's_order": {"agree": 22, "disagree": 0, "too_close_to_tell": 6}}, "r²SCAN against r²SCAN+rVV10": {"on_each_member's_sign": {"agree": 8, "disagree": 0}, "on_each_pair's_order": {"agree": 22, "disagree": 0, "too_close_to_tell": 6}, "mean_difference": 0.276, "mean_absolute_difference_as_percent_of_the_mean_size": 10.1, "mean_absolute_difference_in_changes_between_members_as_percent_of_their_mean_size": 23.8}, "rev-vdW-DF2 against r²SCAN+rVV10": {"on_each_member's_sign": {"agree": 8, "disagree": 0}, "on_each_pair's_order": {"agree": 24, "disagree": 0, "too_close_to_tell": 4}, "mean_difference": 0.0587, "mean_absolute_difference_as_percent_of_the_mean_size": 2.4, "mean_absolute_difference_in_changes_between_members_as_percent_of_their_mean_size": 10.3}, "PBE0-D3(BJ) against r²SCAN+rVV10": {"on_each_member's_sign": {"agree": 8, "disagree": 0}, "on_each_pair's_order": {"agree": 24, "disagree": 0, "too_close_to_tell": 4}, "mean_difference": 0.0562, "mean_absolute_difference_as_percent_of_the_mean_size": 3.0, "mean_absolute_difference_in_changes_between_members_as_percent_of_their_mean_size": 21.7}}}, {"quantity": "a typical barrier, in eV", "methods_and_checks": ["Plane-wave PAW DFT in VASP 6.6.1, at Γ, in periodic amorphous cells with no surface, which a learned potential quenched or annealed and DFT relaxed. The learned potential PET-MAD searched the bonds, and r²SCAN+rVV10 repeated a few. The other methods are single points at its structures. A molecule H–Y splits across a bond M–X, to give M–Y and X–H. It reacts, with no second one to help it, and energies have no zero-point term. A top is a path's highest saddle, and its barrier counts from the lowest minimum found before it, inside the film. A lowest value is among the few bonds that DFT repeated, and a typical one is a mean over about three near the potential's median. Energies over the free gas include the strain of making room in a cell of fixed volume, which a surface would spare, and which can outweigh the bonds' own energies in a dense film or for a large molecule. At a metal, Y usually ends among several cations, of which M is only one and needn't be the nearest, so a film's different bonds can give much the same products. In a silicate X may have no second Si, so that the reaction there cuts no bridge between two Si. These reactions missed our thin check against measurements: the lowest energies of reaction were about 1.1 eV (530%) too low, the measured ones lay between our lowest and typical ones, and one of three orders was wrong. In small molecules all four functionals put such tops about 0.2 eV (15%) under CCSD(T)'s, so their agreement doesn't bound the error. A typical value is also unsure by about 0.2 eV (11 to 27%), from the choice of bonds. In films with a metal, a harder search moved values by up to 0.4 eV (about half their size), and a large molecule's typical ones by far more."], "members": [{"member": "H₂", "note": "It's over 3 bonds.", "r²SCAN+rVV10": 2.55, "r²SCAN": 2.55, "rev-vdW-DF2": 2.56, "PBE0-D3(BJ)": 2.57}, {"member": "NH₃", "note": "It's over 3 bonds.", "r²SCAN+rVV10": 2.61, "r²SCAN": 2.6, "rev-vdW-DF2": 2.62, "PBE0-D3(BJ)": 2.57}, {"member": "H₂O", "note": "It's over 3 bonds.", "r²SCAN+rVV10": 2.41, "r²SCAN": 2.41, "rev-vdW-DF2": 2.31, "PBE0-D3(BJ)": 2.43}, {"member": "CH₃OH", "note": "It's over 3 bonds.", "r²SCAN+rVV10": 3.54, "r²SCAN": 3.61, "rev-vdW-DF2": 3.55, "PBE0-D3(BJ)": 3.54}, {"member": "HF", "note": "It's over 3 bonds.", "r²SCAN+rVV10": 2.29, "r²SCAN": 2.3, "rev-vdW-DF2": 2.29, "PBE0-D3(BJ)": 2.36}, {"member": "H₂S", "note": "It's over 3 bonds. The potential found a path of this reaction's own at only 15 of 24 random bonds.", "r²SCAN+rVV10": 3.13, "r²SCAN": 3.19, "rev-vdW-DF2": 3.08, "PBE0-D3(BJ)": 3.14}, {"member": "HCl", "note": "It's over 3 bonds.", "r²SCAN+rVV10": 2.58, "r²SCAN": 2.59, "rev-vdW-DF2": 2.56, "PBE0-D3(BJ)": 2.63}, {"member": "HBr", "note": "It's over 2 bonds. Of the 3 typical bonds studied, the molecule splits at another bond first at 1. A doubt at one of them: The path's stretches weren't all joined by saddles' own descents, so it may have a further hump. ", "r²SCAN+rVV10": 3.17, "r²SCAN": 3.22, "rev-vdW-DF2": 3.21, "PBE0-D3(BJ)": 3.26}], "agreement": {"margin": 0.1, "all methods": {"on_each_member's_sign": {"agree": 8, "disagree": 0}, "on_each_pair's_order": {"agree": 23, "disagree": 0, "too_close_to_tell": 5}}, "r²SCAN against r²SCAN+rVV10": {"on_each_member's_sign": {"agree": 8, "disagree": 0}, "on_each_pair's_order": {"agree": 24, "disagree": 0, "too_close_to_tell": 4}, "mean_difference": 0.0237, "mean_absolute_difference_as_percent_of_the_mean_size": 0.9, "mean_absolute_difference_in_changes_between_members_as_percent_of_their_mean_size": 7.1}, "rev-vdW-DF2 against r²SCAN+rVV10": {"on_each_member's_sign": {"agree": 8, "disagree": 0}, "on_each_pair's_order": {"agree": 23, "disagree": 0, "too_close_to_tell": 5}, "mean_difference": -0.0125, "mean_absolute_difference_as_percent_of_the_mean_size": 1.1, "mean_absolute_difference_in_changes_between_members_as_percent_of_their_mean_size": 9.6}, "PBE0-D3(BJ) against r²SCAN+rVV10": {"on_each_member's_sign": {"agree": 8, "disagree": 0}, "on_each_pair's_order": {"agree": 23, "disagree": 0, "too_close_to_tell": 5}, "mean_difference": 0.0275, "mean_absolute_difference_as_percent_of_the_mean_size": 1.3, "mean_absolute_difference_in_changes_between_members_as_percent_of_their_mean_size": 9.6}}}, {"quantity": "a typical energy of reaction, in eV", "methods_and_checks": ["Plane-wave PAW DFT in VASP 6.6.1, at Γ, in periodic amorphous cells with no surface, which a learned potential quenched or annealed and DFT relaxed. The learned potential PET-MAD searched the bonds, and r²SCAN+rVV10 repeated a few. The other methods are single points at its structures. A molecule H–Y splits across a bond M–X, to give M–Y and X–H. It reacts, with no second one to help it, and energies have no zero-point term. A top is a path's highest saddle, and its barrier counts from the lowest minimum found before it, inside the film. A lowest value is among the few bonds that DFT repeated, and a typical one is a mean over about three near the potential's median. Energies over the free gas include the strain of making room in a cell of fixed volume, which a surface would spare, and which can outweigh the bonds' own energies in a dense film or for a large molecule. At a metal, Y usually ends among several cations, of which M is only one and needn't be the nearest, so a film's different bonds can give much the same products. In a silicate X may have no second Si, so that the reaction there cuts no bridge between two Si. These reactions missed our thin check against measurements: the lowest energies of reaction were about 1.1 eV (530%) too low, the measured ones lay between our lowest and typical ones, and one of three orders was wrong. In small molecules all four functionals put such tops about 0.2 eV (15%) under CCSD(T)'s, so their agreement doesn't bound the error. A typical value is also unsure by about 0.2 eV (11 to 27%), from the choice of bonds. In films with a metal, a harder search moved values by up to 0.4 eV (about half their size), and a large molecule's typical ones by far more."], "members": [{"member": "H₂", "note": "It's over 3 bonds.", "r²SCAN+rVV10": 1.12, "r²SCAN": 1.21, "rev-vdW-DF2": 1.21, "PBE0-D3(BJ)": 1.04}, {"member": "NH₃", "note": "It's over 3 bonds.", "r²SCAN+rVV10": 0.94, "r²SCAN": 1.2, "rev-vdW-DF2": 1.05, "PBE0-D3(BJ)": 0.93}, {"member": "H₂O", "note": "It's over 3 bonds.", "r²SCAN+rVV10": 0.58, "r²SCAN": 0.81, "rev-vdW-DF2": 0.72, "PBE0-D3(BJ)": 0.74}, {"member": "CH₃OH", "note": "It's over 3 bonds.", "r²SCAN+rVV10": 0.68, "r²SCAN": 1.08, "rev-vdW-DF2": 0.9, "PBE0-D3(BJ)": 0.77}, {"member": "HF", "note": "It's over 3 bonds.", "r²SCAN+rVV10": -0.21, "r²SCAN": -0.04, "rev-vdW-DF2": 0.05, "PBE0-D3(BJ)": 0.0}, {"member": "H₂S", "note": "It's over 3 bonds. The potential found a path of this reaction's own at only 15 of 24 random bonds.", "r²SCAN": 1.44, "rev-vdW-DF2": 1.14, "PBE0-D3(BJ)": 1.03}, {"member": "HCl", "note": "It's over 3 bonds.", "r²SCAN+rVV10": 1.57, "r²SCAN": 1.88, "rev-vdW-DF2": 1.64, "PBE0-D3(BJ)": 1.56}, {"member": "HBr", "note": "It's over 3 bonds.", "r²SCAN+rVV10": 1.16, "r²SCAN": 1.49, "rev-vdW-DF2": 1.22, "PBE0-D3(BJ)": 1.12}]}]}